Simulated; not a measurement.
{"formula": "Sb2S3", "space_group": "Pnma", "property": "relaxed structure and ground state", "method": {"name": "optB88-vdW", "program": "VASP 6.6.1", "in_general": "The crystal is relaxed with density functional theory in VASP, a plane-wave PAW code, using optB88-vdW, a nonlocal van der Waals functional, with spin. DFT starts from a learned potential's guess (PET-MAD or PET-OMat) where that lies near the starting structure, and from the starting structure too where the guess goes far. A few collinear magnetic orders are tried wherever a moment survives, and the relaxation keeps the starting symmetry unless such an order lowers it. All this is at 0 K, for perfectly ordered crystals, without zero-point energy, spin–orbit coupling or a Hubbard U. VASP gives the energies, forces and stresses, and our own optimiser moves the atoms and the cell, with the stress corrected for the finite cutoff."}, "values": {"volume_Å3_per_atom": 25.12, "density_g_per_cm3": 4.49, "formation_energy_eV_per_atom": -0.325, "band_gap_eV": 1.27, "least_direct_gap_eV": 1.32, "magnetic_order": "none"}, "structure": {"cell": {"a": 11.513, "b": 3.893, "c": 11.209}, "sites": [["Sb", "4c", 0.0265, 0.25, 0.1728], ["Sb", "4c", 0.3506, 0.25, 0.9645], ["S", "4c", 0.0498, 0.25, 0.6251], ["S", "4c", 0.2076, 0.25, 0.308], ["S", "4c", 0.3757, 0.25, 0.5591]], "relaxed_in": "optB88-vdW", "starting_structure": "a measured one from the Crystallography Open Database", "before_relaxation": {"space_group": "Pnma", "cell": {"a": 11.314, "b": 3.837, "c": 11.234}, "sites": [["Sb", "4c", 0.0294, 0.25, 0.174], ["Sb", "4c", 0.3506, 0.25, 0.964], ["S", "4c", 0.0498, 0.25, 0.623], ["S", "4c", 0.2078, 0.25, 0.3081], ["S", "4c", 0.3751, 0.25, 0.5612]]}}, "measured": ["Measured at 293 K: a = 11.314 Å, b = 3.837 Å and c = 11.234 Å (Kyono et al., Physics and Chemistry of Minerals, 2002; COD 9007051). The relaxed volume is 3.0% larger. In the measured cell, the relaxed fractional coordinates put every atom within 0.04 Å of its measured place."], "notes_on_the_results": {"notes": ["Relaxed Sb₂S₃: space group Pnma, 20 atoms in the primitive cell, 25.12 Å³ per atom, 4.49 g/cm³", "Neighbours: Sb1 has 6 S (3 at 2.58, 2 at 3.11 and 1 at 3.13 Å) [SbS₃ trigonal pyramid; 1 more S at 3.68 Å]. Sb2 has 5 S (1 at 2.50, 2 at 2.70 and 2 at 2.89 Å) [2 more S at 3.42 Å]. S1 has 5 Sb (1 at 2.50, 2 at 2.89 and 2 at 3.11 Å). S2 has 3 Sb (1 at 2.58 and 2 at 2.70 Å). S3 has 3 Sb (2 at 2.58 and 1 at 3.13 Å, the nearest two 98° apart). The shortest Sb–Sb distance is 3.89 Å.", "The strongest bonds, judged by their lengths, form chains, and the shortest contact between those is Sb–S at 3.13 Å.", "Formation energy: −0.325 eV per atom, from rhombohedral Sb (space group R-3m) and orthorhombic S₈ (space group Fddd).", "Magnetism: no moments survive from a start with parallel spins.", "Band gap (optB88-vdW): 1.27 eV, indirect, from a point near k = (0.39, 0, 0.16) to a point near k = (0, 0, 0.33). At their nearest, the two edges' k-points lie 0.23 Å⁻¹ apart. The least direct gap is 1.32 eV, at a point near k = (0, 0, 0.2). Here k is in the reciprocal axes of the conventional cell."]}, "run_times": {"this_calculation": ["VASP, optB88-vdW single point (20 atoms, 12 k-points, spin-polarised, light settings): 1.9 min on 32 vCPUs (Intel Xeon).", "The learned potential PET-OMat, finite-difference Hessian to precondition DFT's relaxation, 2 runs (20 atoms): 10 to 11 s each on 4 vCPUs (AMD EPYC).", "VASP, optB88-vdW relaxation, 2 runs (20 atoms): 9.9 min (12 k-points, 8 steps) and 13 min (40 k-points, 3 steps) on 32 vCPUs (AMD EPYC).", "VASP, optB88-vdW single point with band energies (20 atoms, 20 k-points, bands at 149 k-points): 8.3 min on 32 vCPUs (AMD EPYC).", "Together these used 18 vCPU-hours."]}}